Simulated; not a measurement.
{"formula": "FrTaN2", "space_group": "I-42d", "property": "refractive index and optical absorption", "method": {"name": "r²SCAN by independent particles, moved to HSE06's gap, without excitons, local fields, phonons or spin–orbit coupling", "program": "dft", "known_error": "In our tests on 54 crystals with direct gaps over 1.2 eV, it missed the refractive index measured below the gap by 3% on average, while Abbe numbers were about a quarter too high, and absorption near the edge was often only half the measured."}, "notes": ["The onsets share the error of HSE06's gap. In our tests on 150 semiconductors to which it gave 1 to 4 eV, HSE06 missed the measured gap by 0.3 eV on average, and was up to about 1 eV too narrow in ionic ones.", "The remaining notes are on the crystal's structure and ground state.", "Nearly all the compounds of Fr from which the hull is built are copies of like elements' compounds, so a missing competing phase is likelier than usual.", "The gap in r²SCAN is typically 20 to 30% too narrow, by our tests."], "caution": "Some of these results are doubtful; see the notes after them.", "structure": {"cell": {"a": 6.298, "c": 8.91}, "sites": [["Fr", "4a", 0, 0, 0], ["Ta", "4b", 0, 0, 0.5], ["N", "8d", 0.4877, 0.25, 0.125]], "relaxed_in": "r²SCAN", "starting_structure": "a guess, made by putting other elements into another crystal's structure, with its cell estimated from like compounds, by learned potentials and a fit to DFT's volumes"}, "values": {"refractive_index_at_long_wavelengths": 2.36, "electronic_permittivity": 5.56, "refractive_index_at_589_nm": 2.53, "birefringence_at_long_wavelengths": 0.0, "birefringence_at_589_nm": 0.001, "abbe_number": 9.4, "onset_of_direct_absorption_at_1_per_μm_eV": 3.13, "onset_above_band_gap_eV": 0.01, "onset_of_direct_absorption_at_10_per_μm_eV": 3.36, "direct_absorption_at_589_nm_per_μm": 0, "efficiency_of_an_ideal_solar_cell_0.5_μm_thick_by_direct_absorption_percent": 3.1}, "ground_state": {"method": "r²SCAN", "program": "dft", "energy_above_hull_meV_per_atom": 0, "magnetic_order": "none"}, "notes_on_the_results": {"notes": ["Every transition is moved up by 0.61 eV, which makes the least direct gap 3.13 eV, as in HSE06. That is also its band gap, to within 0.02 eV.", "The transition across r²SCAN's least direct gap, at Γ, is allowed: its Kane energy 2|p|²/m is 4.37 eV, as a mean over polarisations (4.4 across c and 4.3 along c). Several states lie at each end, and the Kane energy is summed over those at one end.", "The polarisations' onsets lie close together: their spread, from where one reaches 1 per μm to where all do, is 0.02 eV.", "Up to 10 eV, the mean ε₂, smoothed by 0.1 eV, has peaks of 7.5 at 4.6 eV, 5.1 at 7.6 eV and 5.8 at 8.2 eV.", "Sunlight (AM1.5G) offers 1.3 mA/cm² above the band gap of 3.12 eV, of which a film 500 nm thick on a mirror, with no reflection at its front, absorbs 1.2. With only the radiative loss of a perfect absorber with that gap, a film's efficiency would be 3.1%.", "Spin–orbit coupling, which is left out, narrows the least direct gap by 0.07 eV, and may move the onsets by as much."]}, "run_times": {"this_property": ["HSE06 single point with band energies (8 atoms, 75 k-points, bands at 2 k-points): 24 s on 16 vCPUs (Intel Xeon).", "r²SCAN single point with independent-particle optics, 2 runs (8 atoms, 5×5×5 k-mesh): 22 s (1 k-point for the optics, 26 empty bands) and 3.0 min (44 empty bands, k·p interpolation between the k-points) on 4 vCPUs (Intel Xeon).", "Together these used 20 vCPU-minutes."]}}